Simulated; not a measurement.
{"material": "amorphous Si₈₁N₁₂O₇ at 2.475 g/cm³", "family": "covalent amorphous films", "design": {"base": "Si", "second": "O", "second_percent": 7, "third": "N", "third_percent": 12, "fourth": null, "fourth_percent": 0, "packing": 101}, "nominal_atomic_percent": {"N": 12.0, "O": 7.0, "Si": 81.0}, "method": "One cell of this glass, which learned potentials quenched from the melt and DFT then relaxed. One cell's values scatter about the glass's. Springs hindered gas molecules from forming while it was hot, and where there is Si they also hinder any O from bonding to C or H. The density is an input. So fast a quench leaves far more dangling bonds than a real film has, and the composition may really crystallise or unmix. VASP then calculated the cells in r²SCAN+rVV10 at one k-point, without spin. A cell counts as relaxed if no force is over 0.15 eV/Å. A learned potential proposes how the ions follow a strain or a field, and directions in which it slides are pinned. That can leave one cell's modulus a fifth too high. The moduli are Voigt's averages, an upper bound. Neighbours are counted within 0.4 Å of the sum of their covalent radii but not across four-membered rings, and their means are over the atoms other than hydrogen. The mean bond length averages each kind of bond's median, and leaves out bonds to hydrogen. The formation energy is from the elements' crystals and molecules, whose runs had their own cutoff and k-meshes, with no correction. The electrons' responses are plain r²SCAN's. The spectrum is of independent electrons on a finer mesh, with the empty bands raised by HSE06's shift. The index is at 633 nm, from ε∞ in a finite field, with that spectrum's dispersion. A defect's absorption can pull a cell's index below √ε∞.", "check_against_measurements": {"summary": "Against measurements on deposited films, at their measured densities, this method's mean error, and its root-mean-square error in a change, were: Young's modulus 15% high and 31% (9 cases, and 4 with no value); index 31% high and 76% (10 cases, and 7 with no value); dielectric constant κ 4% low and 23% (13 cases, and 1 with no value). Over amorphous materials of all sorts, they were 1% high and 2% for 50 bond lengths, and 1% high and 13% for 53 coordination numbers. The index did no better than predicting no change. No formation energy or thermal conductivity was compared.", "properties": {"Young's modulus": {"bar": "missed, with an error in a change of 31%, against a bar of 22% and 143% for predicting no change", "least_change_taken_as_resolved": "37%"}, "dielectric constant κ": {"bar": "missed, with an error in a change of 23%, against a bar of 15% and 40% for predicting no change", "least_change_taken_as_resolved": "27%"}, "mean bond length": {"bar": "missed, with an error in a change of 2.7% among films, against a bar of 2% and 22% for predicting no change", "least_change_taken_as_resolved": "4%"}, "mean coordination number": {"bar": "missed, with an error in a change of 13% (15% among films), against a bar of 10% and 69% for predicting no change", "least_change_taken_as_resolved": "17%"}}, "failed": {"refractive index": "an error in a change of 76%, against a bar of 3.5% and 18% for predicting no change"}}, "atoms_in_the_cell": {"N": 12, "O": 7, "Si": 81}, "density_g_per_cm3": 2.475, "youngs_modulus_gpa": 122.782, "mean_coordination": 3.76, "mean_bond_length_angstrom": 2.188, "formation_energy_ev_per_atom": -0.267, "pressure_gpa": 0.923, "static_dielectric_constant": 14.98, "refractive_index": 4.013, "bulk_modulus_gpa": 82.305, "shear_modulus_gpa": 49.059, "electronic_dielectric_constant": 13.17, "hse06_gap_between_levels_at_gamma_ev": 0.751, "failures": [], "structure_from_the_learned_potential": {"cubic_cell_side_angstrom": 11.968, "positions_angstrom": {"N": [[1.475, 3.871, 5.349], [3.925, 5.28, 6.409], [6.688, 6.233, 6.267], [6.867, 3.999, 1.299], [3.416, 2.524, 6.81], [4.794, 4.62, 11.554], [5.503, 5.459, 8.864], [7.099, 3.444, 10.537], [6.092, 3.557, 7.015], [9.37, 4.537, 11.958], [4.616, 2.849, 9.283], [5.693, 0.88, 7.52]], "O": [[11.002, 0.501, 3.447], [1.955, 9.336, 1.287], [1.689, 7.938, 3.533], [9.787, 10.209, 2.792], [0.386, 10.191, 3.205], [11.393, 11.41, 1.079], [11.716, 8.06, 1.747]], "Si": [[4.897, 5.835, 2.785], [5.36, 11.8, 8.937], [0.954, 8.869, 2.448], [10.853, 1.833, 6.166], [10.197, 4.948, 10.473], [7.481, 8.226, 0.286], [5.974, 0.673, 4.226], [7.838, 9.404, 5.088], [4.738, 1.335, 0.279], [5.045, 7.105, 9.243], [7.978, 3.527, 0.088], [7.753, 3.123, 7.394], [1.256, 2.012, 1.397], [10.477, 0.459, 0.129], [3.3, 10.295, 1.283], [9.663, 11.071, 10.383], [0.558, 9.958, 6.331], [0.268, 1.925, 11.258], [7.93, 2.214, 9.55], [0.607, 4.266, 10.643], [1.172, 6.948, 4.776], [1.809, 5.63, 0.27], [11.204, 8.035, 5.521], [3.246, 6.867, 5.936], [1.566, 0.512, 9.879], [8.086, 0.983, 3.353], [8.513, 6.916, 2.053], [10.33, 2.23, 9.591], [5.121, 10.534, 4.878], [5.507, 4.145, 10.053], [6.929, 0.503, 6.365], [8.241, 10.648, 3.196], [5.226, 7.881, 11.396], [8.52, 1.429, 1.069], [1.017, 4.737, 8.364], [11.826, 6.821, 0.641], [7.105, 5.126, 2.604], [10.13, 5.363, 1.35], [6.758, 10.041, 1.547], [10.839, 11.563, 6.8], [2.291, 10.236, 9.908], [4.597, 7.653, 4.156], [3.944, 1.395, 10.042], [3.851, 10.241, 8.031], [6.191, 7.903, 5.816], [9.886, 7.221, 7.355], [4.933, 2.428, 7.63], [0.769, 4.814, 4.04], [5.564, 5.186, 7.106], [3.102, 0.621, 1.779], [9.186, 7.661, 4.25], [8.357, 5.994, 5.783], [8.5, 4.192, 4.348], [1.857, 4.15, 2.063], [8.357, 8.857, 8.31], [4.283, 10.04, 11.155], [2.952, 10.858, 5.954], [11.084, 3.486, 7.775], [7.452, 11.935, 10.07], [11.259, 0.123, 8.99], [10.603, 4.068, 3.279], [1.117, 8.87, 8.376], [8.606, 10.728, 6.86], [2.657, 4.09, 6.623], [9.261, 4.89, 8.091], [4.177, 6.053, 0.413], [4.837, 9.549, 2.827], [11.127, 11.077, 2.635], [9.073, 8.813, 10.562], [5.984, 8.775, 7.949], [10.773, 7.211, 10.615], [11.882, 6.912, 8.617], [3.217, 7.957, 7.99], [5.226, 3.524, 0.904], [8.68, 2.112, 5.388], [11.727, 1.976, 3.111], [0.892, 2.231, 5.103], [6.713, 0.074, 0.31], [2.845, 1.226, 5.74], [3.972, 3.771, 2.856], [3.959, 1.619, 3.738]]}}, "structure_relaxed_by_dft": {"cubic_cell_side_angstrom": 11.968, "positions_angstrom": {"N": [[1.475, 3.888, 5.355], [3.878, 5.293, 6.414], [6.657, 6.212, 6.23], [6.857, 4.011, 1.296], [3.335, 2.529, 6.896], [4.802, 4.624, 11.563], [5.489, 5.434, 8.849], [7.115, 3.448, 10.534], [6.008, 3.513, 6.952], [9.388, 4.491, 0.086], [4.645, 2.811, 9.313], [5.57, 0.789, 7.561]], "O": [[11.016, 0.519, 3.414], [2.065, 9.322, 1.286], [1.676, 7.92, 3.494], [9.849, 10.192, 2.863], [0.446, 10.206, 3.145], [11.373, 11.389, 1.05], [11.769, 8.099, 1.621]], "Si": [[4.925, 5.845, 2.789], [5.315, 11.747, 9.075], [0.993, 8.872, 2.391], [10.829, 1.857, 6.094], [10.292, 4.705, 10.576], [7.536, 8.218, 0.286], [6.024, 0.836, 4.234], [7.894, 9.364, 5.093], [4.769, 1.333, 0.332], [5.023, 7.077, 9.24], [7.976, 3.506, 0.107], [7.677, 3.072, 7.291], [1.342, 1.984, 1.448], [10.494, 0.487, 0.113], [3.382, 10.313, 1.334], [9.698, 11.105, 10.348], [0.534, 9.992, 6.373], [0.372, 1.893, 11.35], [7.903, 2.247, 9.469], [0.701, 4.199, 10.695], [1.166, 6.974, 4.772], [1.853, 5.641, 0.262], [11.215, 8.088, 5.522], [3.22, 6.89, 5.946], [1.595, 0.498, 9.91], [8.136, 0.991, 3.324], [8.531, 6.921, 2.07], [10.25, 2.473, 9.489], [5.053, 10.719, 4.908], [5.522, 4.133, 10.065], [6.589, 0.099, 6.353], [8.293, 10.642, 3.224], [5.284, 7.892, 11.392], [8.518, 1.407, 1.04], [0.95, 4.697, 8.383], [11.826, 6.805, 0.574], [7.119, 5.125, 2.608], [10.16, 5.383, 1.385], [6.819, 10.018, 1.581], [10.819, 11.625, 6.821], [2.315, 10.214, 9.962], [4.564, 7.638, 4.138], [3.944, 1.394, 10.11], [3.82, 10.242, 8.046], [6.199, 7.877, 5.744], [9.858, 7.233, 7.307], [4.888, 2.386, 7.642], [0.785, 4.838, 4.048], [5.528, 5.158, 7.079], [3.179, 0.623, 1.881], [9.238, 7.632, 4.264], [8.347, 5.92, 5.789], [8.544, 4.203, 4.278], [1.848, 4.174, 2.064], [8.318, 8.882, 8.298], [4.366, 10.074, 11.186], [2.891, 10.902, 5.999], [10.988, 3.582, 7.596], [7.466, 11.962, 10.053], [11.278, 0.297, 8.987], [10.649, 4.099, 3.273], [1.06, 8.871, 8.432], [8.596, 10.738, 6.863], [2.598, 4.107, 6.675], [9.137, 4.899, 7.966], [4.205, 6.085, 0.409], [4.902, 9.567, 2.91], [11.163, 11.083, 2.622], [9.116, 8.804, 10.537], [5.931, 8.713, 7.874], [10.713, 7.059, 10.54], [11.855, 6.883, 8.571], [3.17, 7.96, 8.029], [5.217, 3.528, 0.92], [8.665, 2.148, 5.315], [11.761, 1.991, 3.102], [0.879, 2.244, 5.1], [6.718, 0.034, 0.308], [2.812, 1.263, 5.774], [3.949, 3.818, 2.865], [3.982, 1.709, 3.821]]}}, "run_times": ["melt and quenches on learned NEPs in LAMMPS, and an anneal on PET-MAD-S 1.6, 6 runs (100 atoms): 3,253 to 10,333 s each on 4 vCPUs (AMD EPYC).", "r²SCAN+rVV10 relaxation in VASP, 6 runs (100 atoms): 411 to 1,949 s each on 16 vCPUs (AMD EPYC, Intel Xeon).", "r²SCAN response to a field in VASP, 4 runs (100 atoms): 2,043 to 3,547 s each on 16 vCPUs (AMD EPYC).", "r²SCAN+rVV10 force constants in VASP, 4 runs (100 atoms): 795 to 885 s each on 16 vCPUs (AMD EPYC, Intel Xeon).", "r²SCAN+rVV10 elastic constants in VASP, 6 runs (100 atoms): 764 to 2,529 s each on 16 vCPUs (AMD EPYC, Intel Xeon).", "HSE06 levels in VASP, 4 runs (100 atoms): 89 to 162 s each on 16 vCPUs (AMD EPYC, Intel Xeon).", "r²SCAN optical spectrum in VASP, 4 runs (100 atoms): 367 to 717 s each on 16 vCPUs (AMD EPYC, Intel Xeon)."]}